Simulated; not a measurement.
{"formula": "Fe3S", "space_group": "I-4", "property": "magnetocrystalline anisotropy and orbital moments", "method": {"name": "r²SCAN with spin–orbit coupling, in the projected form, by second variation, summed by tetrahedra, without the spins' canting", "program": "dft", "known_error": "On 20 ferromagnetic metals in our tests, given their measured structures and orders, it had the measured easy direction for 16 and the anisotropy constant within a factor of two for 10, but another order can reverse its sign. r²SCAN has no unique form for spins that can tilt. On 60 random magnets with small cells, in the DFT code but with smearing, older PAW data and coarser k-meshes, the spin–orbit part in its multicollinear form, which we trust less, differed from the projected form's by a median of 21%, and had the other sign for 6."}, "notes": ["Spin–orbit coupling is added to the collinear state by second variation. In r²SCAN the spin moments within atomic spheres are Fe1 2.85, Fe2 2.95, Fe3 2.77, S 0.10 μB.", "The anisotropy is for 0 K, and includes the dipolar energy. We haven't tested the orbital moments against measurements.", "An element's sites are numbered as they come in the structure.", "The remaining notes are on the crystal's structure and ground state.", "r²SCAN can give a metal moments that are too large, or that the real one lacks, and can choose the wrong order.", "r²SCAN puts the magnetic metals Cr, Fe and Co too low in energy beside many of their compounds, so this crystal's energy above the hull may be too high."], "caution": "Some of these results are doubtful; see the notes after them.", "structure": {"cell": {"a": 9.036, "c": 4.81}, "sites": [["Fe", "8g", 0.0397, 0.1549, 0.2189], ["Fe", "8g", 0.082, 0.6025, 0.027], ["Fe", "8g", 0.1653, 0.7187, 0.4952], ["S", "8g", 0.0515, 0.2039, 0.7376]], "relaxed_in": "r²SCAN", "starting_structure": "a calculated one from the Materials Cloud three-dimensional crystals database, as copied in the data set Massive Atomic Diversity"}, "values": {"anisotropy_constant_MJ_per_m3": 0.06, "anisotropy_energy_meV_per_magnetic_atom": 0.0062, "easy_axis": "c", "direction_is_clear_of_the_k_point_error": false, "spin_magnetisation_T": 2.0, "orbital_moments_μB": {"spins along c": {"Fe1": 0.059, "Fe2": 0.06, "Fe3": 0.058}, "spins along a": {"Fe1": 0.058, "Fe2": 0.065, "Fe3": 0.06}}}, "ground_state": {"method": "r²SCAN", "program": "dft", "energy_above_hull_meV_per_atom": 191, "magnetic_order": "ferromagnetic"}, "notes_on_the_results": {"notes": ["The easy axis comes out as c. Spins at right angles to it, along a, cost 0.0062 meV per magnetic atom more, so K = 0.060 MJ/m³, to within about 0.037 from the k-points and how they are summed. K is too near its error, so which direction is easier isn't settled.", "In meV per magnetic atom, the energy along a less that along c is made of +0.0182 from spin–orbit coupling in second variation with smearing, −0.0046 from removing the smearing and −0.0075 from the dipolar fields between the atoms (without a sample's shape). Half the change in each element's spin–orbit energy is Fe +0.0181, S +0.0000. That splits what two elements cause together equally between them, and would add up to the first part if second order were exact.", "Orbital moments are means over a site's atoms, projected on orthogonalised (Löwdin) atomic orbitals, in second variation, and positive where parallel to the atom's spin.", "The anisotropy field 2|K|/M would be 0.076 T and the hardness 0.14, but no field, magnetic hardness or energy product is given as a value, since K's sign isn't settled.", "The dipolar part is summed over the spin density of the run without spin–orbit coupling. It leaves out each atom's field on itself, taking an atom to be all the points that lie nearest to it. With touching spheres as the atoms, it would be −0.0068 meV per magnetic atom, in place of −0.0075.", "In its projected form, r²SCAN sees the spin density only along the direction that is being tested, so a tilt of the spins away from that direction has no exchange field. Symmetry lets the spins cant when they lie along some of these directions. The projected form leaves out the energy of that canting, which can exceed the whole anisotropy, and reverse its sign.", "The finest k-mesh has 1,536 points. The directions' energies are summed on it by tetrahedra, which have no smearing but converge more slowly with the k-mesh. The density, the spin and orbital moments and the elements' shares have a Gaussian smearing of 0.1 eV. The PAW data and the cutoff, of 561 eV, are the defaults of the DFT code.", "The remaining notes are on the crystal's structure and ground state.", "Another structure of this formula, one from the Materials Project in space group Pnma, lies 23 meV per atom below the crystal."]}, "run_times": {"this_property": ["r²SCAN single point (16 atoms, 192 k-points, spin-polarised): 27 s on 8 vCPUs (Intel Xeon).", "NumPy and SciPy, dipolar sum over the spin density: 6 s on 8 vCPUs (Intel Xeon).", "r²SCAN single point with force-theorem magnetic anisotropy, continued from the converged state (16 atoms, 192 k-points, 1,536-point k-mesh for the non-self-consistent bands, spin-polarised): 6.2 min on 8 vCPUs (Intel Xeon).", "Together these used 54 vCPU-minutes."]}}